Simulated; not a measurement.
{"material": "amorphous Hf₅₄Ti₄₆ oxide", "nominal_atomic_percent": {"Hf": 18.0, "O": 66.67, "Ti": 15.33}, "how_its_cells_were_made": "The learned potential PET-MAD-S 1.6 cooled 6 melts of about 100 atoms (starting temperature 3800 to 4400 K) at 84 to 96 K/ps, with its pressure corrected to DFT's, to 45% of their starting temperature, and then to 300 K in a few ps. VASP, in r²SCAN+rVV10 without spin, then relaxed each glass's atoms and volume at 0 K. Springs kept the hot anions from pairing. So fast a quench leaves more disorder than a real glass has, and the composition may really crystallise or unmix.", "cell": "Number 6 of 6. One cell's values scatter about the glass's.", "atoms_in_the_cell": {"Hf": 18, "O": 68, "Ti": 16}, "structure": {"method": "A learned potential's quench, last relaxed in r²SCAN+rVV10 by our DFT code.", "cubic_cell_side_angstrom": 10.584, "positions_angstrom": {"Hf": [[7.85, 2.24, 7.47], [1.74, 1.23, 9.14], [6.13, 6.35, 2.73], [7.24, 7.48, 10.04], [3.31, 4.28, 4.82], [1.0, 2.22, 6.33], [1.39, 8.92, 3.97], [4.48, 0.8, 0.15], [0.59, 8.29, 10.21], [3.44, 1.29, 3.53], [9.63, 0.63, 4.17], [6.99, 3.79, 10.26], [7.73, 7.57, 5.92], [8.65, 10.46, 10.0], [5.65, 4.89, 7.43], [6.21, 9.67, 7.9], [4.26, 7.68, 5.74], [8.14, 8.89, 2.44]], "O": [[7.92, 3.04, 1.43], [4.2, 3.47, 6.66], [6.85, 3.74, 6.11], [0.49, 6.72, 1.13], [8.01, 0.29, 1.35], [4.1, 6.58, 1.67], [4.09, 9.34, 0.48], [9.32, 3.63, 7.45], [8.43, 1.09, 5.83], [0.02, 1.21, 10.55], [10.06, 9.38, 8.86], [6.84, 9.56, 9.89], [8.33, 2.01, 9.65], [6.2, 3.11, 8.49], [2.46, 7.37, 9.86], [9.5, 6.7, 9.64], [1.93, 2.4, 2.43], [2.52, 1.01, 0.51], [3.69, 2.21, 9.33], [5.09, 0.75, 2.15], [9.03, 6.07, 6.46], [10.09, 4.92, 3.81], [7.88, 6.08, 1.06], [2.51, 2.33, 4.99], [9.15, 4.27, 10.0], [2.69, 8.77, 5.42], [0.57, 7.21, 4.84], [7.63, 7.39, 3.84], [1.1, 0.35, 3.48], [7.23, 4.74, 3.26], [1.63, 3.26, 8.18], [7.4, 7.99, 8.03], [9.18, 8.91, 6.09], [0.85, 9.55, 1.1], [5.19, 7.28, 9.81], [3.15, 9.9, 2.97], [0.33, 0.17, 5.73], [3.31, 5.94, 6.2], [1.38, 4.37, 5.93], [6.03, 1.07, 6.94], [6.02, 6.5, 6.32], [10.41, 2.51, 4.66], [2.7, 1.12, 7.24], [9.88, 9.26, 3.39], [4.68, 0.03, 8.87], [2.32, 7.7, 2.67], [2.6, 4.98, 0.44], [8.1, 0.16, 8.03], [7.58, 10.36, 3.7], [6.91, 2.07, 3.83], [5.56, 4.85, 0.58], [10.53, 4.07, 1.35], [4.75, 0.52, 4.85], [4.95, 7.92, 3.77], [7.17, 5.45, 8.83], [6.38, 9.21, 5.86], [8.93, 8.63, 0.52], [0.07, 1.23, 7.92], [4.44, 8.48, 7.62], [3.92, 5.16, 8.63], [2.03, 9.75, 9.17], [10.01, 1.78, 2.32], [4.53, 3.03, 3.68], [4.98, 5.34, 4.2], [0.63, 5.75, 8.01], [5.99, 2.09, 0.36], [2.04, 4.82, 3.29], [6.38, 8.09, 1.57]], "Ti": [[2.15, 5.98, 1.86], [4.18, 5.78, 10.43], [0.47, 3.39, 3.09], [2.21, 4.9, 7.69], [10.58, 5.67, 5.32], [4.32, 1.82, 7.66], [9.59, 5.68, 0.66], [1.04, 0.72, 1.63], [4.07, 8.51, 2.23], [6.26, 3.78, 4.32], [9.38, 5.3, 8.19], [6.81, 1.5, 2.03], [3.6, 8.69, 9.33], [9.76, 10.21, 7.14], [6.47, 0.43, 5.09], [9.5, 2.67, 0.57]]}}, "density": {"method": "The volume that VASP's r²SCAN+rVV10 gave after the learned potential's quench.", "known_error": "It was 4% from the measured density (root mean square) in 45 oxide glasses and dense films.", "g_per_cm3": 7.1}, "thermal_conductivity": {"method": "Calculated by the harmonic theory of Allen and Feldman, in r²SCAN+rVV10 without spin, by our plane-wave PAW DFT code. That relaxed the cell's atoms again at its volume, to 0.003 eV/Å, and found its force constants by perturbation theory, at 500 eV and Γ. They were interpolated to 4×4×4 wavevectors, with the long-ranged forces of the Born charges. A mode's diffusivity sums its couplings to the others by the heat flux, and we gave that sum's delta function a Gaussian's standard deviation of 1.2 meV, which is four spacings of the lower half of the modes. The modes have Bose–Einstein statistics, and the structure is frozen at every temperature. Anharmonicity, the long free paths of sound waves, any electrons' heat and a film's interfaces are left out.", "known_error": "It usually reads low, and it failed its check on films. For about 55 bulk oxide glasses at room temperature, it gave a median 0.8 of the measured value, and 0.65 to 1.1 for eight in ten. About a quarter of those were measured as diffusivities, which we multiplied by our own heat capacities. For 19 oxide and nitride films the median was 0.8 too, but that range was 0.5 to 1.6, and it predicted the changes between one laboratory's films no better than assuming none. In–Zn and In–Ga–Zn oxides read 0.45 to 0.75, and no oxide of Hf or Zr could be checked. Other temperatures are nearly unchecked, and the cold values can be much lower still, as Si₃N₄'s was at 100 K.", "cautions": ["Some of these results are doubtful; see the notes after them."], "at_300_k_w_per_m_k": 0.946, "along_x_y_and_z_at_300_k_w_per_m_k": [0.943, 0.906, 0.99], "by_temperature_w_per_m_k": {"100 K": 0.425, "150 K": 0.613, "200 K": 0.76, "250 K": 0.868, "300 K": 0.946, "400 K": 1.05, "500 K": 1.1, "600 K": 1.14}, "notes_on_the_results": {"cautions": ["In this cell, some interpolated modes away from Γ are imaginary, and are left out."]}}, "dielectric_response": {"method": "Perturbation theory in r²SCAN+rVV10 by our DFT code, on a shifted 2×2×2 mesh, with the ions' part from the harmonic modes at Γ. One soft mode can dominate that part in a cell.", "known_error": "These weren't themselves checked against measurements. In 356 oxide cells both constants were a median 2% above those of a method in VASP, whose static constant erred by about 25% against measured oxides. That one was 1.6 to 1.8 times too high for five of nine films with much La or Zr, and only 0.4 to 0.6 of the four highest measured constants, those of Nb₂O₅, SrTa₂O₆, LaLuO₃ and a bismuth borate.", "electronic_dielectric_constant": 4.96, "static_dielectric_constant": 26.7, "mean_born_charges_e": {"Hf": 5.28, "O": -2.54, "Ti": 4.85}}, "run_times": ["r²SCAN+rVV10 relaxation, perturbation theory with a field and Allen–Feldman sums in our DFT code (102 atoms): 666 s on 16 vCPUs (AMD EPYC)."]}